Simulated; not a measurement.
{"formula": "RbZnF3", "space_group": "Pm-3m", "property": "refractive index and optical absorption", "method": {"name": "r²SCAN by independent particles, moved to HSE06's gap, without excitons, local fields, phonons or spin–orbit coupling", "program": "dft", "known_error": "In our tests on 54 crystals with direct gaps over 1.2 eV, it missed the refractive index measured below the gap by 3% on average, while Abbe numbers were about a quarter too high, and absorption near the edge was often only half the measured."}, "notes": ["The onsets rest on HSE06's gap, which is too narrow in such halides, and leave out excitons, which lower a real edge and so take back part of that error. In our tests on five, that gap lay from 1.5 eV under the measured edge of absorption to 0.3 above it.", "The remaining notes are on the crystal's structure and ground state.", "The gap of a halide in r²SCAN is typically 25 to 35% too narrow, by our tests."], "values": {"refractive_index_at_long_wavelengths": 1.52, "electronic_permittivity": 2.31, "refractive_index_at_589_nm": 1.53, "abbe_number": 91, "onset_of_direct_absorption_at_1_per_μm_eV": 7.69, "onset_above_band_gap_eV": 1.33, "onset_of_direct_absorption_at_10_per_μm_eV": 8.07, "direct_absorption_at_589_nm_per_μm": 0, "efficiency_of_an_ideal_solar_cell_0.5_μm_thick_by_direct_absorption_percent": 0.0}, "measured": ["Measured: refractive index 1.508 (powder, at 589 nm, grain immersion)."], "structure": {"cell": {"a": 4.107}, "sites": [["Rb", "1a", 0, 0, 0], ["Zn", "1b", 0.5, 0.5, 0.5], ["F", "3c", 0, 0.5, 0.5]], "relaxed_in": "r²SCAN", "starting_structure": "a calculated one from the Open Quantum Materials Database"}, "ground_state": {"method": "r²SCAN", "program": "dft", "energy_above_hull_meV_per_atom": 0, "magnetic_order": "none"}, "notes_on_the_results": {"notes": ["Every transition is moved up by 1.47 eV, which makes the least direct gap 7.69 eV, as in HSE06. The band gap in HSE06 is 6.36 eV, and without phonons nothing is absorbed between the two.", "The transition across r²SCAN's least direct gap, at Γ, is allowed: its Kane energy 2|p|²/m is 6.83 eV, as a mean over polarisations. That is summed over the 3 transitions within about 0.03 eV of the lowest.", "Up to 15 eV, the mean ε₂, smoothed by 0.1 eV, has peaks of 1.6 at 10.0 eV, 1.4 at 10.7 eV and 2.1 at 13.2 eV."]}, "run_times": {"this_property": ["HSE06 single point with band energies (5 atoms, 5×5×5 k-mesh, bands at 2 k-points): 8 s on 16 vCPUs (Intel Xeon).", "r²SCAN single point with independent-particle optics (5 atoms, 256 k-points, 38 bands, k·p interpolation between the k-points): 14 s on 4 vCPUs (Intel Xeon).", "r²SCAN single point with independent-particle optics (5 atoms, 256 k-points, 1 k-point for the optics, 12 empty bands): 5 s on 4 vCPUs (Intel Xeon).", "Together these used 3.4 vCPU-minutes."]}}